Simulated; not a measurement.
{"material": "amorphous InGaZnO₄", "defect": "Ge in place of Ga", "method": "These results are calculated by density functional theory, in the hybrid HSE06 unless a key names another functional. The film is modelled by 6 periodic cells, with no surface, which were chosen from 8 for a low energy and a wide gap. First the learned potential PET-MAD-S 1.6 quenched them from the melt at about 60 K/ps, with springs to keep hot anions from pairing. r²SCAN then aged each by keeping whichever of over 100 local disturbances lowered it, and r²SCAN+rVV10 relaxed it to zero stress. Plain r²SCAN then relaxed its atoms once more. Each site is a random Ga atom of a cell. The film only relaxes about the defect, and isn't melted or annealed with it, so an impurity that was there during growth may be bonded otherwise. Our plane-wave PAW DFT code relaxed each charge at fixed volume and spin, first in r²SCAN (500 eV) from distorted starts and from the neighbouring charges' structures, and then in HSE06 (450 eV) from the best of those, at the k-point (¼, ¼, ¼), with Γ too for the band edges. Spin–orbit coupling and zero-point motion are left out. Charged cells have Kumagai and Oba's correction, and vertical levels that of Gake et al., both in our own code, with the film's dielectric constants from perturbation theory in r²SCAN, at Γ in one to three of its cells.", "known_error": "In our tests, mostly on vacancies, H and main-group guests in oxides and nitrides, a site's thermodynamic level in HSE06 moved by 0.05 eV in VASP at the same structures (root mean square), by 0.2 in a cell four times as large, and by 0.2 with 60% more starts, which moved a mean of six sites by 0.1. Most hardly moved, and a few by 1 eV or more. Those starts moved HSE06's vertical levels by 0.4 eV, and formation energies in both HSE06 and r²SCAN by 0.2, apart from two sites in Si₃N₄. Where we compared them, HSE06's gaps of such cells lay from about 1.5 eV under measured ones (SiO₂ and AlN) to about 1 over (Nb₂O₅), so whether a level near an edge is in a real film's gap isn't settled.", "check_against_measurements": "In HSE06, eleven vertical levels in amorphous oxides were 0.9 eV from measured absorption, photoemission and detrapping energies (root mean square), which misses our bar of 0.6, though an absorption also has the attraction that these leave out. The error in a change was 1.2 eV, against 2.1 for predicting none. HSE06's thermodynamic levels in two silicate glasses failed against redox potentials in melts: under 80% of pairs were in order, and changes were worse than predicting none. A melt compensates each charge and these cells don't, and the errors follow the defect's charge, by about 1 eV for each unit.", "definitions": "A level is the Fermi level at which two relaxed charges are equal in energy, whatever barrier lies between them. A vertical level keeps the atoms of its first charge, and has no attraction between electron and hole. Each method's edges are its own highest filled and lowest empty levels of the same cell with nothing added. They can be tail states, and they and the film's own traps can lie on the miscoordinated atoms that a fast quench leaves. U is the level at which a charge gains an electron less that at which it loses one. It is given only at sites where every carrier is on or beside the defect, and the spin on the Ge changes in both steps with no bond between anions made or broken, so its mean needn't be the difference of the mean levels. A carrier counts as spread if under about half of it lies in a sphere of 15 atoms' volume. So small a cell can't hold a shallow, hydrogen-like state. A state with no unpaired electron is spin-restricted. Each method has its own state of each charge, which is the lowest that it found, except that one with a spread carrier has to be 0.7 eV lower to count, and one with a carrier trapped elsewhere 0.5 eV. Charges that weren't tried can be lower, as the film itself can trap further carriers. A bond is any contact within 0.45 Å of the covalent radii's sum that no third atom bridges at over 80°. Formation energies have the Fermi level at the method's own valence edge, and exchange atoms with Ge and α-Ga. They leave out what the glass itself gained, where undoing the defect shows a gain. If the Ge held all the change, its formal valence would be the charge plus 3. An atom's spin or share is that in its Voronoi cell.", "charges_tried": ["+1", "0", "−1"], "site": "6 of 6", "place_angstrom": [2.85, 0.72, 4.8], "bonds_of_the_Ga_that_was_there_in_r2scan": "O at 1.82, O at 1.86, O at 1.91, O at 2.01, O at 2.17 Å", "the_host_cells_atoms_by_number_of_bonds_in_r2scan": {"Ga": {"4": 10, "5": 4, "6": 1}, "In": {"5": 8, "6": 7}, "O": {"3": 29, "4": 31}, "Zn": {"3": 1, "4": 10, "5": 4}}, "structure_before_relaxing_made_from_the_r2scan_host": {"lattice_angstrom": [[10.852, 0.009, 0.116], [0.005, 11.096, 0.023], [0.115, 0.02, 10.898]], "positions_angstrom": {"Ga1": [1.98, 8.16, 0.97], "Ga2": [5.51, 4.21, 3.62], "Ga3": [10.78, 1.68, 2.45], "Ga4": [3.16, 4.22, 8.77], "Ga5": [7.01, 8.14, 6.9], "Ga6": [9.15, 3.21, 10.74], "Ga7": [-0.01, 5.17, 2.72], "Ga8": [3.76, 7.09, 9.47], "Ga9": [5.55, 5.18, 7.57], "Ga10": [4.86, 7.73, 2.02], "Ga11": [4.9, 6.99, 5.09], "Ga12": [1.64, 10.48, 9.37], "Ga13": [3.97, 1.52, 7.95], "Ga14": [0.06, 2.41, 5.04], "In15": [0.74, 5.44, 10.12], "In16": [9.33, 0.13, 10.84], "In17": [3.83, 9.48, 6.91], "In18": [6.89, 8.58, 10.39], "In19": [1.81, 6.89, 6.87], "In20": [9.7, 8.4, 8.48], "In21": [9.42, 7.43, 0.89], "In22": [0.25, 2.29, 8.01], "In23": [10.63, 9.72, 3.07], "In24": [7.03, 9.74, 2.78], "In25": [8.84, 0.07, 5.67], "In26": [7.78, 1.88, 2.81], "In27": [2.65, 11.22, 1.82], "In28": [6.36, 1.34, 10.68], "In29": [6.59, 5.05, 0.94], "O30": [7.24, 0.03, 4.24], "O31": [2.4, 2.44, 8.46], "O32": [6.36, 2.83, 1.26], "O33": [9.89, 6.07, 4.13], "O34": [5.69, 9.21, 1.35], "O35": [6.45, 10.56, 9.72], "O36": [4.61, 5.48, 9.2], "O37": [4.25, 0.77, 0.54], "O38": [7.52, 0.29, 1.38], "O39": [4.84, 8.38, 10.06], "O40": [3.23, 7.75, 5.34], "O41": [2.32, 6.85, 10.66], "O42": [8.4, 1.73, 9.76], "O43": [2.53, 4.11, 10.57], "O44": [-0.14, 0.96, 6.41], "O45": [4.26, 1.05, 6.19], "O46": [8.71, 8.5, 2.8], "O47": [10.74, 3.49, 9.83], "O48": [7.59, 7.55, 8.59], "O49": [2.96, 8.03, 8.11], "O50": [9.97, 6.67, 9.68], "O51": [7.92, 4.44, 10.33], "O52": [2.38, 10.36, 5.8], "O53": [7.41, 1.24, 6.77], "O54": [4.79, 6.08, 1.21], "O55": [9.07, 9.21, 10.45], "O56": [1.63, 5.49, 5.31], "O57": [1.62, 2.02, 1.53], "O58": [10.26, 9.62, 5.09], "O59": [10.41, 0.04, 1.59], "O60": [4.02, 0.57, 3.37], "O61": [1.85, 5.41, 2.53], "O62": [0.33, 8.14, 1.71], "O63": [2.05, 2.44, 4.96], "O64": [2.31, 9.88, 11.06], "O65": [9.35, 2.55, 1.52], "O66": [4.03, 3.65, 2.54], "O67": [5.84, 9.59, 6.77], "O68": [3.09, 8.12, 2.42], "O69": [3.36, 10.88, 8.65], "O70": [6.24, 2.58, 4.07], "O71": [5.53, 6.85, 6.8], "O72": [7.85, 7.39, 5.49], "O73": [10.42, 3.55, 6.54], "O74": [10.58, 7.14, 6.85], "O75": [5.79, 7.75, 3.66], "O76": [4.19, 3.95, 7.16], "O77": [1.3, 11.23, 3.43], "O78": [8.48, 9.68, 7.24], "O79": [10.24, 5.44, 1.14], "O80": [9.61, 1.44, 4.08], "O81": [7.25, 4.56, 7.67], "O82": [7.41, 6.98, 0.69], "O83": [0.5, 0.83, 9.68], "O84": [4.46, 5.23, 4.71], "O85": [0.61, 9.52, 8.22], "O86": [7.01, 5.08, 3.0], "O87": [1.76, 5.32, 8.25], "O88": [5.48, 2.07, 8.86], "O89": [0.21, 3.41, 3.37], "Zn90": [6.93, 10.81, 7.91], "Zn91": [4.45, 10.25, 10.31], "Zn92": [3.23, 5.01, 1.14], "Zn93": [7.74, 6.73, 3.68], "Zn94": [10.51, 5.32, 5.87], "Zn95": [1.59, 2.38, 10.54], "Zn96": [7.19, 2.69, 8.01], "Zn97": [9.67, 7.8, 5.23], "Zn98": [2.2, 3.36, 3.05], "Zn99": [2.99, 4.13, 5.66], "Zn100": [5.96, 1.13, 5.34], "Zn101": [0.63, 10.22, 6.4], "Zn102": [4.82, 1.91, 2.2], "Zn103": [8.26, 5.74, 8.96], "Zn104": [2.43, 6.71, 3.83], "Ge105": [2.85, 0.72, 4.8]}}, "gap_in_hse06_ev": 2.77, "gap_in_r2scan_ev": 1.54, "levels": [{"charges": "+1/0", "above_valence_edge_in_hse06_ev": null, "below_conduction_edge_in_hse06_ev": null, "notes_on_hse06": ["Here there is no value, as a carrier is spread over the cell at charge 0."]}, {"charges": "0/−1", "above_valence_edge_in_hse06_ev": null, "below_conduction_edge_in_hse06_ev": null, "notes_on_hse06": ["Here there is no value, as a carrier is spread over the cell at charge 0 and −1."]}], "states_in_hse06": [{"charge": "+1", "unpaired_electrons": 0, "lowest_of_the_charges_tried_at_fermi_levels": "throughout the gap", "formation_energy_in_r2scan_ev": -1.06, "correction_included_in_hse06_ev": 0.16, "bonds_of_the_added_Ge": "O at 1.76, O at 1.78, O at 1.84, O at 1.95, O at 1.97 Å", "unpaired_electrons_tried_in_either_method": [0], "starts": {"HSE06": 1, "r²SCAN": 6}, "largest_force_ev_per_angstrom": 0.026, "relaxed_positions_of_atoms_that_moved_over_0.15_angstrom": {"O45": [4.19, 1.14, 6.08], "O77": [1.48, 11.11, 3.52], "Zn96": [7.07, 2.73, 7.87]}}, {"charge": "0", "unpaired_electrons": 1, "carriers": "some spread over the cell", "bonds_of_the_added_Ge": "O at 1.77, O at 1.78, O at 1.84, O at 1.95, O at 1.96 Å", "atoms_with_most_spin": [{"atom": "In22", "spin": 0.03, "from_the_added_atom_angstrom": 4.4, "bonds": "O at 2.11, O at 2.12, O at 2.13, O at 2.19, O at 2.25 Å"}], "unpaired_electrons_tried_in_either_method": [1], "starts": {"HSE06": 2, "r²SCAN": 10}, "largest_force_ev_per_angstrom": 0.021, "relaxed_positions_of_atoms_that_moved_over_0.15_angstrom": {"O45": [4.19, 1.15, 6.09], "O77": [1.47, 11.15, 3.54]}}, {"charge": "−1", "unpaired_electrons": 0, "carriers": "some spread over the cell", "bonds_of_the_added_Ge": "O at 1.77, O at 1.78, O at 1.84, O at 1.95, O at 1.96 Å", "other_minima": [{"uncorrected_energy_over_this_in_hse06_ev": 0.63, "unpaired_electrons": 2}], "unpaired_electrons_tried_in_either_method": [0, 2], "starts": {"HSE06": 2, "r²SCAN": 20}, "largest_force_ev_per_angstrom": 0.02, "relaxed_positions_of_atoms_that_moved_over_0.15_angstrom": {"O45": [4.19, 1.16, 6.09], "O77": [1.46, 11.19, 3.56]}}]}